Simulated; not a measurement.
{"formula": "CuMnO2", "space_group": "C2/m", "property": "relaxed structure and ground state", "method": {"name": "rev-vdW-DF2", "program": "VASP 6.6.1", "in_general": "The crystal is relaxed with density functional theory in VASP, a plane-wave PAW code, using rev-vdW-DF2, a nonlocal van der Waals functional, with spin. DFT starts from a learned potential's guess (PET-MAD or PET-OMat) where that lies near the starting structure, and from the starting structure too where the guess goes far. A few collinear magnetic orders are tried wherever a moment survives, and the relaxation keeps the starting symmetry unless such an order lowers it. All this is at 0 K, for perfectly ordered crystals, without zero-point energy, spin–orbit coupling or a Hubbard U. VASP gives the energies, forces and stresses, and our own optimiser moves the atoms and the cell, with the stress corrected for the finite cutoff.", "caveats": ["This functional's exchange is a GGA's, which makes a magnetic insulator's gap far too narrow, or closes it. In our test rev-vdW-DF2 gave NiCl₂ 1.0 eV, where HSE06 gave 4.2."]}, "notes": ["This functional's exchange is a GGA's, which makes a magnetic insulator's gap far too narrow, or closes it. In our test rev-vdW-DF2 gave NiCl₂ 1.0 eV, where HSE06 gave 4.2."], "values": {"volume_Å3_per_atom": 11.48, "density_g_per_cm3": 5.44, "formation_energy_eV_per_atom": -1.333, "band_gap_eV": 0.52, "least_direct_gap_eV": 0.75, "magnetic_order": "antiferromagnetic", "net_spin_moment_μB_per_formula_unit": 0.0, "largest_atomic_spin_moment_μB": 3.09}, "structure": {"cell": {"a": 5.579, "b": 2.869, "c": 5.909, "beta": 103.71}, "sites": [["Cu", "2a", 0, 0, 0], ["Mn", "2d", 0, 0.5, 0.5], ["O", "4i", 0.0929, 0, 0.3202]], "relaxed_in": "rev-vdW-DF2", "starting_structure": "a calculated one from the Materials Project", "before_relaxation": {"space_group": "C2/m", "cell": {"a": 5.575, "b": 2.893, "c": 5.875, "beta": 103.97}, "sites": [["Cu", "2a", 0, 0, 0], ["Mn", "2d", 0, 0.5, 0.5], ["O", "4i", 0.095, 0, 0.32]]}}, "notes_on_the_results": {"notes": ["Relaxed CuMnO₂: space group C2/m, 4 atoms in the primitive cell, 11.48 Å³ per atom, 5.44 g/cm³", "Neighbours: Cu has 2 O at 1.84 Å (180° apart) and 2 Cu at 2.87 Å. Mn has 6 O (4 at 1.93 and 2 at 2.27 Å) [MnO₆ octahedron, uneven bonds, angles 84 to 96°]. O has 1 Cu at 1.84 Å and 3 Mn (2 at 1.93 and 1 at 2.27 Å). The shortest Mn–Mn distance is 2.87 Å and Cu–Mn 3.28 Å.", "Formation energy: −1.333 eV per atom, from fcc Cu (space group Fm-3m), antiferromagnetic γ-Mn (space group I4/mmm, not its usual form) and O₂ molecules.", "Magnetism: antiferromagnetic, with no net moment. Spins are opposed in all of the Mn–Mn pairs at 2.87 Å and in half at 3.14 Å. The spins form alternating (110) layers, 2.5 Å apart. The moments within atomic spheres, whose radii are about 0.4 of each atom's shortest bond and so grow with it, are Mn ±3.09, O ±0.04 μB.", "This is the lowest state found from 11 collinear starts. On the structure relaxed from parallel spins, rougher runs with fewer k-points give the states these energies in meV per Mn, by the share of Mn–Mn pairs that are opposed: this order (all at 2.90 Å, half at 3.15 Å, all at 5.60 Å and none at 5.89 Å), −88; all at 2.90 Å, half at 3.15 Å, all at 5.60 Å and all at 5.89 Å, −86; all at 2.90 Å, half at 3.15 Å, none at 5.60 Å and none at 5.89 Å, −83; all at 2.90 Å, half at 3.15 Å, none at 5.60 Å and all at 5.89 Å, −80; parallel, 0. With each relaxed and with the full k-points, this state lies 95 meV per Mn below parallel spins. The list leaves out further states, from −31 up. In the list, the state at 0 is a metal.", "This order strains the crystal by up to 0.5%, which is averaged out in the structure above.", "Band gap (rev-vdW-DF2): 0.52 eV, indirect. The least direct gap is 0.75 eV. That is in the zone of the magnetic cell, which is twice as large as the crystal's primitive cell and folds its bands."]}, "run_times": {"this_calculation": ["VASP, rev-vdW-DF2 single point, 15 runs (spin-polarised): from 26 s (4 atoms, 300 k-points, light settings) to 2.8 min (8 atoms, 240 k-points) on 16 vCPUs, summing to 17 min.", "VASP, rev-vdW-DF2 single point, 3 runs (16 atoms, spin-polarised, light settings): from 2.4 min (96 k-points) to 2.7 min (75 k-points) on 32 vCPUs, summing to 7.6 min.", "The learned potential PET-OMat, finite-difference Hessian to precondition DFT's relaxation, 3 runs: from 7 s (8 atoms) to 9 s (4 atoms) on 4 vCPUs (AMD EPYC), summing to 25 s.", "VASP, rev-vdW-DF2 relaxation, 3 runs (spin-polarised): from 5.1 min (4 atoms, 400 k-points, 4 steps) to 12 min (4 atoms, 2,400 k-points, 3 steps) on 16 vCPUs, summing to 22 min.", "VASP, rev-vdW-DF2 single point with band energies (8 atoms, 240 k-points, bands at 812 k-points, spin-polarised): 8.9 min on 16 vCPUs (Intel Xeon).", "Together these used 17 vCPU-hours."]}}